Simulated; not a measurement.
{"formula": "Ir5Pt4", "space_group": "I4/mmm", "property": "relaxed structure and formation energy", "method": {"name": "r²SCAN", "program": "dft", "known_error": "On alloys and other crystals with few anions or none in our tests, it missed measured formation enthalpies by 0.05 eV per atom and volumes by 1.5% on average. Its competing phases and elements may have used any of our builds. Put on one zero, their energies agreed within 0.13 meV per atom in nine of ten, but about one magnetic run in fifty ended in another state."}, "notes": ["A learned potential took the relaxation's first steps, and DFT finished it. No distortion of lower symmetry was looked for, except any that an order of spins or orbitals brings, so the crystal may be unstable against one.", "The values with spin–orbit coupling rest on a further run, with no atom moved. All the others leave it out.", "The hull is built from a list of measured and predicted phases of these elements, in the same method. Most of those were relaxed by a learned potential and then loosely by DFT, which in a few left the potential's cell as it was.", "In our tests the cohesive energies of 22 transition metals missed by 0.4 eV per atom on average, and a compound carries its elements' errors in proportion.", "The states at the Fermi level are averaged over about 0.1 eV.", "A label such as Ir1 counts that element's sites, in the structure's order.", "The formation energy is relative to fcc Ir and fcc Pt.", "Our list of phases has no other structure of this formula, so none was compared."], "values": {"formation_energy_eV_per_atom": 0.082, "energy_above_hull_meV_per_atom": 82, "cohesive_energy_eV_per_atom": 6.4, "band_gap_eV": 0.0, "states_at_fermi_level_per_eV_per_atom": 1.28, "unenhanced_sommerfeld_coefficient_mJ_per_K2_per_mol_of_atoms": 3.03, "density_g_per_cm3": 21.86, "volume_Å3_per_atom": 14.7, "magnetic_order": "none", "formation_energy_with_spin_orbit_eV_per_atom": 0.085, "band_gap_with_spin_orbit_eV": 0.0, "states_at_fermi_level_with_spin_orbit_per_eV_per_atom": 1.26, "dimensions_of_bonding": 3, "is_polar": false, "nearest_neighbours_Å": {"Ir–Ir": 2.69, "Ir–Pt": 2.7}, "neighbours": {"Ir1": "4 Pt at 2.70 Å and 8 Ir at 2.72 Å [cuboctahedron]", "Ir2": "6 Ir (2 at 2.69, 2 at 2.72 and 2 at 2.81 Å) and 6 Pt (4 at 2.72 and 2 at 2.78 Å) [cuboctahedron]", "Pt": "7 Ir (1 at 2.70, 4 at 2.72 and 2 at 2.78 Å) and 5 Pt (4 at 2.80 and 1 at 2.85 Å) [cuboctahedron]"}, "lowest_mixture_of_other_formulas": [{"formula": "Ir", "share_of_atoms": 0.556}, {"formula": "Pt", "share_of_atoms": 0.444}], "energy_above_that_mixture_meV_per_atom": 82}, "structure": {"cell": {"a": 8.255, "c": 3.882}, "sites": [["Ir", "2a", 0, 0, 0], ["Ir", "8h", 0.3371, 0.3371, 0], ["Pt", "8i", 0.3275, 0, 0]], "relaxed_in": "r²SCAN", "before_relaxation": {"source": "a calculated one from the Alexandria database", "space_group": "I4/mmm", "cell": {"a": 8.318, "c": 3.913}, "sites": [["Ir", "2a", 0, 0, 0], ["Ir", "8h", 0.3369, 0.3369, 0], ["Pt", "8i", 0.3279, 0, 0]]}}, "notes_on_the_results": {"notes": ["No lower state came from starting with parallel or opposed spins."]}, "run_times": {"relaxation_and_ground_state": ["The learned potential PET-MAD, first guess at the structure, which DFT may not use (9 atoms): 21 s on 4 vCPUs (Intel Xeon).", "r²SCAN single point, 14 runs: from 7 s (9 atoms, 81 k-points, spin-polarised) to 72 s (9 atoms, 320 k-points, spin-polarised, light settings) on 4 vCPUs, summing to 5.7 min.", "r²SCAN single point, 3 runs (spin-polarised, light settings): from 8 s (18 atoms, 160 k-points) to 10 s (9 atoms, 320 k-points) on 16 vCPUs, summing to 27 s.", "r²SCAN relaxation, 2 runs (9 atoms): 17 s (648 k-points, 4 steps) and 18 s (320 k-points, 5 steps) on 4 vCPUs.", "r²SCAN single point with band energies (9 atoms, 320 k-points, bands at 159 k-points): 20 s on 4 vCPUs (Intel Xeon Platinum 8488C).", "r²SCAN single point with density of states (9 atoms, 192 k-points, 1,536-point k-mesh for the density of states): 17 s on 4 vCPUs (Intel Xeon 6975P-C).", "r²SCAN+SOC single point with density of states (9 atoms, 192 k-points, 1,536-point k-mesh for the density of states): 65 s on 4 vCPUs (Intel Xeon 6975P-C).", "Together these used 40 vCPU-minutes."]}}